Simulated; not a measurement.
{"formula": "CsRh5S8", "space_group": "C2/m", "property": "vacancy", "of": {"defect": "Rh vacancy", "site": ["Rh", "4i", 0.1599, 0, 0.4728], "charge": 0}, "method": {"name": "r²SCAN supercell, relaxed in a fixed cell", "program": "dft", "known_error": "In 25 pure metals the vacancy's energy was 0.3 eV from the measured one on average and up to 1.1 eV off, and five vacancies other than O's in compounds with a gap were 0.2 to 1.1 eV too low; no alloy or metallic compound was checked, and of magnetic compounds only two oxides, whose O vacancies were 0.3 and 0.9 eV too high."}, "notes": ["It is in a supercell of 84 atoms that repeats every 10.6 Å.", "In the compound the chemical potential of Rh is at most its element's, and wherever it is lower, the vacancy costs less by as much.", "Only the neutral defect was calculated, though in a crystal with a gap a charged one may cost less.", "An element's sites are numbered in the order in which the structure lists them."], "values": {"formation_energy_with_its_atom_put_in_its_element_eV": 2.55, "the_same_with_no_atom_moved_eV": 3.4, "element_as": "fcc Rh (space group Fm-3m)", "change_of_net_moment_muB": 1.2}, "structure": {"cell": {"a": 18.174, "b": 3.527, "c": 8.685, "beta": 105.73}, "sites": [["Cs", "2a", 0, 0, 0], ["Rh", "2d", 0, 0.5, 0.5], ["Rh", "4i", 0.1599, 0, 0.4728], ["Rh", "4i", 0.2028, 0, 0.8289], ["S", "4i", 0.0778, 0, 0.6349], ["S", "4i", 0.2619, 0, 0.3444], ["S", "4i", 0.323, 0, 0.0162], ["S", "4i", 0.412, 0, 0.6622]], "relaxed_in": "r²SCAN", "starting_structure": "a calculated one from the Alexandria database"}, "ground_state": {"method": "r²SCAN", "program": "dft", "energy_above_hull_meV_per_atom": 0, "magnetic_order": "none"}, "notes_on_the_results": {"notes": ["Of the sites that DFT relaxed, the cheapest is Rh2.", "Relaxing moves the nearest atoms: 6 S by between 0.06 Å inwards and 0.44 Å outwards.", "The crystal's gap in r²SCAN is 0.64 eV, and the vacancy leaves 3.0 empty states in it, about 0.2 eV above the valence band (from −0.2 to 0.5 eV in this cell). Electrons or holes crowd the band of so small a cell, and an estimate of that, 0.03 eV, has been taken off the energy.", "A learned potential (PET-OMat) gave DFT its first guesses. It also pushed the atoms around this vacancy to look for other minima, and the lowest that it reached in that way led DFT to a higher form. From the undistorted crystal, DFT reached the same energy. 22 further starting structures for DFT had a new bond between two of the vacancy's anions, or one anion moved into the empty site. Those gave no clearly lower form. Also relaxed: Rh2 from a pushed guess, 0.20 eV higher (its largest move is S's 0.53 Å and its shortest new contact is S–S at 2.24 Å); Rh3 from a pushed guess, 0.28 eV higher (its largest move is S's 0.57 Å and its shortest new contact is S–S at 2.15 Å); Rh1 from a starting structure with bonded anions, 0.31 eV higher (its largest move is S's 0.25 Å); Rh3 from its first guess, 0.34 eV higher; Rh1 from its first guess, 0.36 eV higher; Rh2 from a starting structure with an anion in the empty site, 0.94 eV higher; Rh2 from a starting structure with an anion in the empty site, 1.04 eV higher; Rh3 from a starting structure with an anion in the empty site, 1.11 eV higher; Rh3 from a starting structure with an anion in the empty site, 1.49 eV higher; Rh1 from a starting structure with an anion in the empty site, 1.98 eV higher; Rh2 from a starting structure with an anion in the empty site, 2.47 eV higher.", "The remaining notes are on the crystal's structure and ground state.", "At its size, the gap in r²SCAN is typically 20 to 40% too narrow, by our tests, and can be under half the real one."]}, "run_times": {"this_property": ["The learned potential PET-OMat, relaxations of a supercell with a vacancy (83 atoms, 3 defect positions): 57 s on 16 vCPUs (Intel Xeon).", "r²SCAN relaxation in a fixed cell, 54 runs (12 k-points): from 42 s (83 atoms, 6 steps) to 9.7 min (83 atoms, spin-polarised, 7 steps) on 16 vCPUs, summing to 3.8 h.", "r²SCAN single point, 61 runs: from 13 s (14 atoms, 180 k-points) to 8.7 min (83 atoms, 12 k-points, spin-polarised) on 16 vCPUs, summing to 3.1 h.", "r²SCAN single point (14 atoms, 72 k-points): 33 s on 4 vCPUs (Intel Xeon).", "Together these used 111 vCPU-hours.", "Its runs, timed or not, include those on the perfect crystal, but not any shared ones behind its element's energy."]}}